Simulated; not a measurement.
{"series": "on TiN(111), with a full layer of NH in the places of the next N: first TiL₄ binds at N–H and loses L as HL; and in this step NH₃ replaces the grafted group's L with NH₂, releasing HL", "what_changes": "the ligand L", "about": "These values are gathered from the members' own records, and the series may have further members that aren't given here. A pair of members is compared in the methods that have both. The methods disagree on it if two put it in opposite orders, each by more than any stated margin, and it's otherwise too close to tell if one is within that margin. Signs are counted likewise. A percentage is null where the mean size is within the margin. Agreement between methods doesn't show that they're right.", "quantities": [{"quantity": "the barrier from the lowest earlier minimum on the surface to the saddle, in eV"}, {"quantity": "the largest rise on the whole way from the reactants to the products, any desorption included, in eV", "methods_and_checks": ["Plane-wave PAW DFT on slabs in the DFT code, with no zero-point terms. A learned potential proposed the structures, r²SCAN+rVV10 converged them, and any other method is a single point on those. This sort of step missed our check against measurements. Against 4 measured apparent activation energies, of silanes with silica's OH and of water with Al–CH₃, with zero-point terms added, r²SCAN+rVV10 was off by 0.27 eV on average (31% of their mean size), and too low in 2. On the same structures the error was 0.26 eV (30%) in HSE06-D3(BJ), 0.28 eV (33%) in rev-vdW-DF2, 0.48 eV (56%) in RPBE. Of 5 differences over 0.3 eV between those cases, r²SCAN+rVV10 had the right sign in 3, and was off by 0.45 eV (55%) on average. One reference was measured in supercritical CO₂, and one is our slope through two measured rates. No barrier of a metal precursor, or on a nitride, was checked. As a rough test of energies, one molecule's ligand exchanges in r²SCAN+rVV10 released this share of a whole cycle's measured heat, which includes the film's condensation: 72% for Al₂O₃. RPBE has no dispersion term, so can put a state that dispersion binds, as it does a large adsorbed molecule, far too high. The methods' agreement is therefore also counted without it."], "members": [{"member": "Br", "note": "Its own record lists a doubt.", "r²SCAN+rVV10": 1.93, "rev-vdW-DF2": 1.83, "RPBE": 1.63}, {"member": "Cl", "note": "Its own record lists a doubt.", "r²SCAN+rVV10": 1.78, "rev-vdW-DF2": 1.68, "RPBE": 1.42}, {"member": "F", "r²SCAN+rVV10": 1.87, "rev-vdW-DF2": 1.68, "RPBE": 1.39}, {"member": "I", "note": "Its value was withheld."}, {"member": "NEtMe", "note": "Its own record lists a doubt.", "r²SCAN+rVV10": 1.38, "rev-vdW-DF2": 1.4, "RPBE": 1.64}], "agreement": {"margin": 0.03, "all methods but RPBE": {"on_each_member's_sign": {"agree": 4, "disagree": 0}, "on_each_pair's_order": {"agree": 5, "disagree": 0, "too_close_to_tell": 1}}, "all methods": {"on_each_member's_sign": {"agree": 4, "disagree": 0}, "on_each_pair's_order": {"agree": 2, "disagree": 2, "too_close_to_tell": 2}}, "rev-vdW-DF2 against r²SCAN+rVV10": {"on_each_member's_sign": {"agree": 4, "disagree": 0}, "on_each_pair's_order": {"agree": 5, "disagree": 0, "too_close_to_tell": 1}, "mean_difference": -0.0925, "mean_absolute_difference_as_percent_of_the_mean_size": 5.9, "mean_absolute_difference_in_changes_between_members_as_percent_of_their_mean_size": 36.2}, "RPBE against r²SCAN+rVV10": {"on_each_member's_sign": {"agree": 4, "disagree": 0}, "on_each_pair's_order": {"agree": 2, "disagree": 2, "too_close_to_tell": 2}, "mean_difference": -0.22, "mean_absolute_difference_as_percent_of_the_mean_size": 20.1, "mean_absolute_difference_in_changes_between_members_as_percent_of_their_mean_size": 131.0}}}, {"quantity": "the saddle's energy from the gas, in eV"}, {"quantity": "the adsorption energy, in eV", "methods_and_checks": ["Plane-wave PAW DFT on slabs in the DFT code, with no zero-point terms. A learned potential proposed the structures, r²SCAN+rVV10 converged them, and any other method is a single point on those. This sort of step missed our check against measurements. Against 4 measured apparent activation energies, of silanes with silica's OH and of water with Al–CH₃, with zero-point terms added, r²SCAN+rVV10 was off by 0.27 eV on average (31% of their mean size), and too low in 2. On the same structures the error was 0.26 eV (30%) in HSE06-D3(BJ), 0.28 eV (33%) in rev-vdW-DF2, 0.48 eV (56%) in RPBE. Of 5 differences over 0.3 eV between those cases, r²SCAN+rVV10 had the right sign in 3, and was off by 0.45 eV (55%) on average. One reference was measured in supercritical CO₂, and one is our slope through two measured rates. No barrier of a metal precursor, or on a nitride, was checked. As a rough test of energies, one molecule's ligand exchanges in r²SCAN+rVV10 released this share of a whole cycle's measured heat, which includes the film's condensation: 72% for Al₂O₃. RPBE has no dispersion term, so can put a state that dispersion binds, as it does a large adsorbed molecule, far too high. The methods' agreement is therefore also counted without it."], "members": [{"member": "Br", "note": "Its own record lists a doubt.", "r²SCAN+rVV10": -0.71, "rev-vdW-DF2": -0.67, "RPBE": -0.31}, {"member": "Cl", "note": "Its own record lists a doubt.", "r²SCAN+rVV10": -0.67, "rev-vdW-DF2": -0.63, "RPBE": -0.27}, {"member": "F", "r²SCAN+rVV10": -0.56, "rev-vdW-DF2": -0.42, "RPBE": 0.13}, {"member": "I", "note": "Its own record lists a doubt.", "r²SCAN+rVV10": -0.76, "rev-vdW-DF2": -0.73, "RPBE": -0.35}, {"member": "NEtMe", "note": "Its own record lists a doubt.", "r²SCAN+rVV10": -0.35, "rev-vdW-DF2": -0.3, "RPBE": 0.15}], "agreement": {"margin": 0.03, "all methods but RPBE": {"on_each_member's_sign": {"agree": 5, "disagree": 0}, "on_each_pair's_order": {"agree": 10, "disagree": 0}}, "all methods": {"on_each_member's_sign": {"agree": 3, "disagree": 2}, "on_each_pair's_order": {"agree": 9, "disagree": 0, "too_close_to_tell": 1}}, "rev-vdW-DF2 against r²SCAN+rVV10": {"on_each_member's_sign": {"agree": 5, "disagree": 0}, "on_each_pair's_order": {"agree": 10, "disagree": 0}, "mean_difference": 0.06, "mean_absolute_difference_as_percent_of_the_mean_size": 9.8, "mean_absolute_difference_in_changes_between_members_as_percent_of_their_mean_size": 23.7}, "RPBE against r²SCAN+rVV10": {"on_each_member's_sign": {"agree": 3, "disagree": 2}, "on_each_pair's_order": {"agree": 9, "disagree": 0, "too_close_to_tell": 1}, "mean_difference": 0.48, "mean_absolute_difference_as_percent_of_the_mean_size": 78.7, "mean_absolute_difference_in_changes_between_members_as_percent_of_their_mean_size": 70.1}}}, {"quantity": "the reaction energy, in eV", "methods_and_checks": ["Plane-wave PAW DFT on slabs in the DFT code, with no zero-point terms. A learned potential proposed the structures, r²SCAN+rVV10 converged them, and any other method is a single point on those. This sort of step missed our check against measurements. Against 4 measured apparent activation energies, of silanes with silica's OH and of water with Al–CH₃, with zero-point terms added, r²SCAN+rVV10 was off by 0.27 eV on average (31% of their mean size), and too low in 2. On the same structures the error was 0.26 eV (30%) in HSE06-D3(BJ), 0.28 eV (33%) in rev-vdW-DF2, 0.48 eV (56%) in RPBE. Of 5 differences over 0.3 eV between those cases, r²SCAN+rVV10 had the right sign in 3, and was off by 0.45 eV (55%) on average. One reference was measured in supercritical CO₂, and one is our slope through two measured rates. No barrier of a metal precursor, or on a nitride, was checked. As a rough test of energies, one molecule's ligand exchanges in r²SCAN+rVV10 released this share of a whole cycle's measured heat, which includes the film's condensation: 72% for Al₂O₃. RPBE has no dispersion term, so can put a state that dispersion binds, as it does a large adsorbed molecule, far too high. The methods' agreement is therefore also counted without it."], "members": [{"member": "Br", "note": "Its own record lists a doubt.", "r²SCAN+rVV10": 0.99, "rev-vdW-DF2": 0.94, "RPBE": 0.9}, {"member": "Cl", "note": "Its own record lists a doubt. In RPBE another of its products lies lower.", "r²SCAN+rVV10": 0.97, "rev-vdW-DF2": 0.93, "RPBE": 0.91}, {"member": "F", "r²SCAN+rVV10": 1.31, "rev-vdW-DF2": 1.26, "RPBE": 1.39}, {"member": "I", "note": "Its own record lists a doubt.", "r²SCAN+rVV10": 0.88, "rev-vdW-DF2": 0.84, "RPBE": 0.75}, {"member": "NEtMe", "note": "Its own record lists a doubt. In RPBE another of its products lies lower.", "r²SCAN+rVV10": 0.17, "rev-vdW-DF2": 0.18, "RPBE": -0.32}], "agreement": {"margin": 0.03, "all methods but RPBE": {"on_each_member's_sign": {"agree": 5, "disagree": 0}, "on_each_pair's_order": {"agree": 9, "disagree": 0, "too_close_to_tell": 1}}, "all methods": {"on_each_member's_sign": {"agree": 4, "disagree": 1}, "on_each_pair's_order": {"agree": 9, "disagree": 0, "too_close_to_tell": 1}}, "rev-vdW-DF2 against r²SCAN+rVV10": {"on_each_member's_sign": {"agree": 5, "disagree": 0}, "on_each_pair's_order": {"agree": 9, "disagree": 0, "too_close_to_tell": 1}, "mean_difference": -0.034, "mean_absolute_difference_as_percent_of_the_mean_size": 4.4, "mean_absolute_difference_in_changes_between_members_as_percent_of_their_mean_size": 5.4}, "RPBE against r²SCAN+rVV10": {"on_each_member's_sign": {"agree": 4, "disagree": 1}, "on_each_pair's_order": {"agree": 9, "disagree": 0, "too_close_to_tell": 1}, "mean_difference": -0.138, "mean_absolute_difference_as_percent_of_the_mean_size": 19.7, "mean_absolute_difference_in_changes_between_members_as_percent_of_their_mean_size": 50.6}}}]}